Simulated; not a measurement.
{"formula": "In(NH3)(NH2)F2", "space_group": "P2_1/c", "property": "large polarons", "method": {"name": "r²SCAN+rVV10, by Fröhlich's model and Feynman's solution of it, from the band masses, the Born charges and the vibrations at Γ, with the response to a field in r²SCAN", "program": "dft", "known_error": "In our tests on six simple semiconductors and halides, the electrons' coupling lay within 20% of the value that follows from measurements in five (listed by Devreese, arXiv:cond-mat/0004497) and was half of it in CuCl (whose measured phonon we took from memory), and holes, edges of d or f bands and compounds of Pb, Bi or Po weren't tested."}, "notes": ["Spin–orbit coupling is left out. Where an edge is made of the levels of In, other than s levels, it can change that carrier's mass severalfold, and the other values change with the mass.", "Masses are in electron masses, at the polar phonons' energy from each band edge, and α is the Fröhlich coupling. The model leaves out short-range forces, which can trap a carrier whatever its α.", "The remaining notes are on the crystal's structure and ground state.", "The gap in r²SCAN+rVV10 is typically 20 to 30% too narrow, by our tests."], "caution": "Some of these results are doubtful; see the notes after them.", "values": {"electron_frohlich_coupling": 2.47, "electron_polaron_binding_meV": 122, "electron_polaron_mass_m_e": 0.72, "hole_frohlich_coupling": 6.47, "hole_polaron_binding_meV": null, "hole_polaron_mass_m_e": null, "mean_longitudinal_polar_phonon_meV": 48}, "structure": {"cell": {"a": 7.685, "b": 5.384, "c": 10.854, "beta": 128.69}, "sites": [["In", "4e", 0.2159, 0.0711, 0.3556], ["N", "4e", 0.0192, 0.1413, 0.858], ["N", "4e", 0.3587, 0.1737, 0.7765], ["H", "4e", 0.0604, 0.7175, 0.6029], ["H", "4e", 0.1219, 0.0071, 0.9385], ["H", "4e", 0.2662, 0.1343, 0.6594], ["H", "4e", 0.3954, 0.006, 0.8325], ["H", "4e", 0.4917, 0.754, 0.1843], ["F", "4e", 0.1848, 0.6546, 0.0005], ["F", "4e", 0.4753, 0.6916, 0.9145]], "relaxed_in": "r²SCAN+rVV10", "starting_structure": "a calculated one from the Materials Project"}, "ground_state": {"method": "r²SCAN+rVV10", "program": "dft", "energy_above_hull_meV_per_atom": 0, "magnetic_order": "none"}, "notes_on_the_results": {"notes": ["ε∞ is 2.61 and ε₀ is 5.81, and 1/ε∞ − 1/ε₀, as a mean over directions, is 0.210. The longitudinal polar modes that screen most lie between 21 and 91 meV. One mean stands for them only roughly.", "Electrons, at Γ: the conductivity mass is 0.44, and α uses ⟨√m⟩² = 0.44. Summed over the polar modes, α is 2.47, and with a mean phonon of 48 meV the length √(ħ/2mω) is 13.4 Å. The polaron is bound by 122 meV, and its mass is 0.72.", "Holes, at Γ: the conductivity mass is 2.4, and α uses ⟨√m⟩² = 3.1. Summed over the polar modes, α is 6.47, and with a mean phonon of 48 meV the length √(ħ/2mω) is 5.0 Å. The polaron is bound by 352 meV, and its mass is 130. With the band's anisotropy, the coupling is taken to add to the polaron's mass as α = 8.77 would in a round band. By direction and band, the masses run from about 1.1 to 9.6 or more, so one mass stands for them only roughly. The polaron's binding and mass count as no value, since so strongly coupled a carrier may well trap itself and hop, which a large polaron's model doesn't describe."]}, "run_times": {"this_property": ["r²SCAN+rVV10 finite-difference Γ-point phonons with their ground state (40 atoms, 32 k-points): 4.8 min on 16 vCPUs (AMD EPYC).", "r²SCAN DFPT permittivity and Born charges with their ground state (40 atoms, 32 k-points, further k-points of its own for the field's response): 30 s on 16 vCPUs (AMD EPYC).", "r²SCAN+rVV10 single point with band energies (40 atoms, 32 k-points, bands at 105 k-points): 17 s on 16 vCPUs (AMD EPYC).", "Together these used 90 vCPU-minutes."]}}